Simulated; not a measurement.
{"fragment": "CH2CCHCCH2", "formula": "C5H5", "face": "PtSi(011)", "about": "Part of a network of reactions for the thermal atomic layer deposition of PtSi on itself. The slab was cut from the crystal at rev-vdW-DF2's lattice (a = 5.657, b = 3.626, c = 5.967 Å), and is 8.2 Å thick, with its lowest 50% of atoms held and Si outermost. In rev-vdW-DF2 it had the lowest surface energy of 37 endings of 9 low-index faces that aren't polar, each in its smallest cell, at chemical potentials midway between those of the film's equilibria with its two neighbouring solids. In rev-vdW-DF2's tests of this slab with Cl, CO and an adatom, a finer k-mesh than the energies' moved an energy of adsorption by up to 0.02 eV (1.4%), and more held layers by 0.11 eV (9.7%), where the percentages are of those energies' mean size.", "method": "Plane-wave PAW DFT. rev-vdW-DF2 made the structures and vibrations, from starts that learned potentials proposed, and r²SCAN+rVV10, optB88-vdW and RPBE are single points on those structures. optB88-vdW is close kin to rev-vdW-DF2, so their agreement shows little, and RPBE has no dispersion, so it binds large fragments too weakly. A star marks what is adsorbed. Each fragment is alone in its cell on a clean face, where a film that grows is crowded and rough. Energies are electronic, with no zero-point energy unless they say so. The slab is Pt48Si48, with its lowest 48 atoms held, in a cell of 1.58 nm² by 25 Å, with a dipole correction. Its k-mesh is 2×2 shifted for structures and 2×2 shifted for energies, which are extrapolated from a Gaussian smearing of 0.2 eV. Each energy had a search for lower electronic states. rev-vdW-DF2's also tested for a magnet, and the other methods have spin only where it found one. Free molecules and solids were relaxed in rev-vdW-DF2 too, in cells and meshes of their own, and each method has one cutoff for them and the slab. Atoms count as bonded within 1.22 times the sum of their covalent radii plus 0.1 Å, and hollows of different stacking aren't told apart. Wavenumbers are with the slab held still, so by the reduced mass the stretch of a bond to one of its atoms is too low, by up to about half where that atom is much the lighter.", "search": "The learned potential PET-MAD relaxed 112 starts, which were made by docking it at random sites. It then tried 96 changes to the lowest. Another learned potential relaxed 144 more starts. DFT relaxed 5 of the proposed structures.", "known_errors": ["Against 9 binding energies of H, O and small molecules on Ru, Rh and Ir, derived from measurements, the mean absolute error was 0.33 eV (29% of the mean size) in rev-vdW-DF2, 0.49 (43%) in r²SCAN+rVV10, 0.33 (29%) in optB88-vdW and 0.29 (25%) in RPBE. In rev-vdW-DF2, all of them were too strong. RPBE's error is mostly that of NH₃ and two alkanes, which it binds too weakly or not at all. In rev-vdW-DF2, 7 differences between them of over 0.2 eV (0.61 on average) were 25% off, and 100% had the right sign. So rev-vdW-DF2 missed our pass mark (0.2 eV and 25%, with differences under 50% off and 85% right in sign). Trends between faces are barely tested. No measured case had a halogen, a precursor or a large ligand, or was on Mo or a compound.", "A random 75 early fragments were searched again, about three times as hard and from another seed. In rev-vdW-DF2 that found a state over 0.1 eV lower (3% of a mean formation energy) in 6 of them, by at most 0.8 eV. The larger ones among them had had about 50 to 65 starts on PET-MAD, where later ones have 112."], "first_starts_that_became_something_else_on_PET-MAD": {"cyclo[C(CH2)C(CH2)CH]*": 2}, "formation_energy_eV": {"reaction": "5 CH4(g) → CH2CCHCCH2* + 7.5 H2(g)", "rev-vdW-DF2": 5.46, "r²SCAN+rVV10": 6.01, "optB88-vdW": 5.39, "RPBE": 6.88, "range": "1.49 eV, 25% of their mean size (0.62 eV without RPBE)", "signs": "agree"}, "in_rev-vdW-DF2": {"bonded": "C to 1 Si (×2); C to 1 Pt", "bonds_to_the_slab_Å": {"C4–Si(s)": [1.89], "C7–Pt(s)": [2.17], "C8–Si(s)": [1.97]}, "own_bonds_Å": {"C1–C4": 1.35, "C4–C5": 1.46, "C5–C7": 1.36, "C7–C8": 1.52}, "bader_charge_e": -1.35, "bader_charges_e": {"C1": -0.04, "C4": -0.67, "C5": -0.02, "C7": -0.17, "C8": -0.58}, "work_function_eV": {"clean": 5.07, "with_it": 4.75}, "d_band_centre_of_the_bonded_atoms_when_clean_eV": -3.52, "largest_move_of_a_slab_atom_Å": 0.27, "poses_and_their_eV_above_it_on_the_structures_mesh": [["C to 1 Si (×2); C to 1 Pt", 0.0], ["C to 1 Si (×2); C to 1 Pt and 1 Si", 0.1], ["C to 1 Si (×2); C to 1 Pt; C to 1 Pt and 1 Si", 0.19], ["C to 1 Si (×3); C to 1 Pt", 0.26], ["C to 1 Si (×2)", 0.33]], "structure_Å": "C1 0.00 0.00 2.71; H2 1.05 0.23 2.55; H3 -0.39 0.19 3.72; C4 -0.78 -0.51 1.73; C5 -2.20 -0.81 1.92; H6 -2.62 -0.47 2.88; C7 -3.01 -1.45 1.04; C8 -4.47 -1.70 1.39; H9 -4.74 -1.13 2.29; H10 -4.64 -2.77 1.61; Si(s) -0.07 -0.81 0.01; Pt(s) -2.06 -2.05 -0.83; Si(s) -5.75 -1.28 -0.05"}, "run_times": ["a search for a fragment's poses with the learned potential PET-MAD (106 atoms): 823 s on 16 vCPUs (AMD EPYC).", "relaxations with a learned potential, and not DFT (106 atoms): 21 s on one shared H100.", "rev-vdW-DF2 relaxation of a slab, 6 runs (96 to 106 atoms): 43 to 677 s each on 16 vCPUs (AMD EPYC, Intel Xeon).", "rev-vdW-DF2 single point on a slab, with a search for lower electronic states, 4 runs (96 to 106 atoms): 25 to 688 s each on 16 vCPUs (AMD EPYC, Intel Xeon).", "r²SCAN+rVV10 single point on a slab, with a search for lower electronic states, 2 runs (96 to 106 atoms): 137 to 168 s each on 16 vCPUs (AMD EPYC).", "optB88-vdW single point on a slab, with a search for lower electronic states, 2 runs (96 to 106 atoms): 42 to 50 s each on 16 vCPUs (AMD EPYC).", "RPBE single point on a slab, with a search for lower electronic states, 2 runs (96 to 106 atoms): 25 to 45 s each on 16 vCPUs (AMD EPYC, Intel Xeon).", "rev-vdW-DF2 force constants of an adsorbate by finite differences in the DFT code, 2 runs (106 atoms): 487 to 2,041 s each on 16 vCPUs (AMD EPYC, Intel Xeon)."]}